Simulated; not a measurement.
{"fragment": "CH3N(C)CHC", "formula": "C4H4N", "face": "Co(0001)", "about": "Part of a network of reactions for the thermal atomic layer deposition of Co on itself. The slab was cut from the crystal at rev-vdW-DF2's lattice (a = 2.478, c = 4.003 Å), and is 6.0 Å thick, with its lowest 50% of atoms held. It's a magnet in rev-vdW-DF2, with up to 1.7 μB on an atom, and the learned potentials that proposed its structures take no spin. In rev-vdW-DF2's tests of this slab with Cl, CO and an adatom, a finer k-mesh than the energies' moved an energy of adsorption by up to 0.02 eV (1.2%), a wider cell (where the site was the same) by 0.01 eV (0.7%), and more held layers by 0.02 eV (0.9%), where the percentages are of those energies' mean size. r²SCAN+rVV10 makes the clean slab a stronger magnet than rev-vdW-DF2 does (1.80 μB an atom against 1.67), and can stand apart on it: counted from CH₄ and H₂, it puts a C atom 0.67 eV higher, against at most 0.13 on the pure metals without spin.", "method": "Plane-wave PAW DFT. rev-vdW-DF2 made the structures and vibrations, from starts that learned potentials proposed, and r²SCAN+rVV10, optB88-vdW and RPBE are single points on those structures. optB88-vdW is close kin to rev-vdW-DF2, so their agreement shows little, and RPBE has no dispersion, so it binds large fragments too weakly. A star marks what is adsorbed. Each fragment is alone in its cell on a clean face, where a film that grows is crowded and rough. Energies are electronic, with no zero-point energy unless they say so. The slab is Co64, with its lowest 32 atoms held, in a cell of 0.85 nm² by 25 Å, with a dipole correction. Its k-mesh is 2×2 shifted for structures and 3×3 shifted for energies, which are extrapolated from a Gaussian smearing of 0.2 eV. Each energy had a search for lower electronic states. rev-vdW-DF2's also tested for a magnet, and the other methods have spin only where it found one. Free molecules and solids were relaxed in rev-vdW-DF2 too, in cells and meshes of their own, and each method has one cutoff for them and the slab. Atoms count as bonded within 1.22 times the sum of their covalent radii plus 0.1 Å, and hollows of different stacking aren't told apart. Wavenumbers are with the slab held still, so by the reduced mass the stretch of a bond to one of its atoms is too low, by up to about half where that atom is much the lighter.", "search": "The learned potential PET-MAD relaxed 112 starts, which were made by docking it at random sites. It then tried 96 changes to the lowest. Another learned potential relaxed 144 more starts. DFT relaxed 4 of the proposed structures.", "known_errors": ["Against 9 binding energies of H, O and small molecules on Ru, Rh and Ir, derived from measurements, the mean absolute error was 0.33 eV (29% of the mean size) in rev-vdW-DF2, 0.49 (43%) in r²SCAN+rVV10, 0.33 (29%) in optB88-vdW and 0.29 (25%) in RPBE. In rev-vdW-DF2, all of them were too strong. RPBE's error is mostly that of NH₃ and two alkanes, which it binds too weakly or not at all. In rev-vdW-DF2, 7 differences between them of over 0.2 eV (0.61 on average) were 25% off, and 100% had the right sign. So rev-vdW-DF2 missed our pass mark (0.2 eV and 25%, with differences under 50% off and 85% right in sign). Trends between faces are barely tested. No measured case had a halogen, a precursor or a large ligand, or was on Mo or a compound.", "A random 75 early fragments were searched again, about three times as hard and from another seed. In rev-vdW-DF2 that found a state over 0.1 eV lower (3% of a mean formation energy) in 6 of them, by at most 0.8 eV. The larger ones among them had had about 50 to 65 starts on PET-MAD, where later ones have 112."], "first_starts_that_became_something_else_on_PET-MAD": {"CH3N(C)CCH*": 1, "CH3NC* + CHC*": 1}, "formation_energy_eV": {"reaction": "4 CH4(g) + NH3(g) → CH3N(C)CHC* + 7.5 H2(g)", "rev-vdW-DF2": 4.67, "r²SCAN+rVV10": 5.82, "optB88-vdW": 4.74, "RPBE": 6.51, "range": "1.84 eV, 34% of their mean size (1.15 eV without RPBE)", "signs": "agree"}, "in_rev-vdW-DF2": {"bonded": "C to 3 Co (×2)", "bonds_to_the_slab_Å": {"C1–Co(s)": [1.85, 1.9, 1.99], "C5–Co(s)": [1.85, 1.86, 1.98]}, "own_bonds_Å": {"C1–C2": 1.39, "C2–H3": 1.09, "C2–N4": 1.38, "N4–C5": 1.38, "N4–C6": 1.46, "C6–H7": 1.1, "C6–H8": 1.1, "C6–H9": 1.1}, "bader_charge_e": -0.82, "bader_charges_e": {"C1": -0.51, "C2": 0.37, "H3": 0.07, "N4": -1.12, "C5": -0.07, "C6": 0.33, "H7": 0.03, "H8": 0.03, "H9": 0.05}, "work_function_eV": {"clean": 5.21, "with_it": 4.08}, "d_band_centre_of_the_bonded_atoms_when_clean_eV": -1.39, "moment_of_the_cell_μB": {"clean": 106.89, "with_it": 103.76}, "largest_move_of_a_slab_atom_Å": 0.12, "wavenumbers_cm-1": "71 92 145 164 250 301 329 384 430 488 599 694 713 960 1030 1090 1142 1249 1256 1379 1421 1432 1448 2940 3012 3053 3081", "poses_and_their_eV_above_it_on_the_structures_mesh": [["C to 3 Co (×2)", 0.0], ["C to 3 Co (×2)", 0.16]], "structure_Å": "C1 0.00 0.00 1.28; C2 0.57 0.40 2.48; H3 0.06 0.74 3.38; N4 1.96 0.35 2.48; C5 2.46 0.02 1.24; C6 2.78 0.88 3.56; H7 2.74 1.98 3.57; H8 2.43 0.48 4.52; H9 3.82 0.56 3.38; Co(s) 1.25 -0.63 -0.01; Co(s) -0.01 1.57 0.05; Co(s) -1.27 -0.63 0.08; Co(s) 3.77 -0.63 0.11; Co(s) 2.53 1.56 0.00"}, "run_times": ["a search for a fragment's poses with the learned potential PET-MAD (73 atoms): 822 s on 16 vCPUs (Intel Xeon).", "relaxations with a learned potential, and not DFT (73 atoms): 28 s on one shared H100.", "rev-vdW-DF2 relaxation of a slab, 5 runs (64 to 73 atoms): 82 to 339 s each on 16 vCPUs (AMD EPYC, Intel Xeon).", "rev-vdW-DF2 single point on a slab, with a search for lower electronic states, 3 runs (64 to 73 atoms): 125 to 431 s each on 16 vCPUs (AMD EPYC, Intel Xeon).", "r²SCAN+rVV10 single point on a slab, with a search for lower electronic states, 2 runs (64 to 73 atoms): 301 to 825 s each on 16 vCPUs (AMD EPYC, Intel Xeon).", "optB88-vdW single point on a slab, with a search for lower electronic states, 2 runs (64 to 73 atoms): 136 to 326 s each on 16 vCPUs (AMD EPYC).", "RPBE single point on a slab, with a search for lower electronic states, 2 runs (64 to 73 atoms): 103 to 144 s each on 16 vCPUs (AMD EPYC).", "rev-vdW-DF2 force constants of an adsorbate by finite differences in the DFT code, 2 runs (73 atoms): 852 to 1,835 s each on 16 vCPUs (Intel Xeon)."]}